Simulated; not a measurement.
{"formula": "NiMn5(PO4)6", "space_group": "R3", "property": "orbital make-up of the electronic states", "method": {"name": "r²SCAN+U (U = 2.4 eV on Ni and 1.7 eV on Mn), with Löwdin's projections of the states", "program": "our DFT code", "known_error": "In our tests on eleven compounds of Cr to Ni, VASP's U, which acts on other orbitals than our DFT code's, gave the d states 1 to 9 points more of the valence edge, in one made the lowest empty state another band's, and moved the d states' centre up by up to 0.4 eV and the anion's p down by up to 0.6 in the five where those were compared, while another choice of orbitals often changes a share by 10 to 60% of itself."}, "notes": ["Our DFT code projects the states on free atoms' orbitals, made orthogonal by Löwdin's method, and our own script averages over energy, so counts and shares are approximate.", "A shell's centre is the mean energy of the middle 80% of its filled states, over all its element's atoms, and its marks are the means around their 10% and 90% points. Its count includes its share of the bonds, so a formally empty shell has one too.", "What a shell has below the lowest energy that is counted, as in the 2s bands of N, O and F, is left out, so its count can be short.", "Energies are from the valence-band top, and states are counted down to −12 eV. A shell may have gaps between its marks, so its centre is a mean and needn't be a level. Weight in a distant band can pull a mark far out, and the centre too.", "The U lowers the filled states of the shell that it acts on and raises the empty ones, so these figures depend on its size.", "The shares of the highest filled and the lowest empty state are means over any states that are degenerate with them. Those within 0.3 eV can differ, since a flatter band nearby can outweigh that state.", "The rest of the states lies in shells that aren't named, such as most elements' outer s, or in no orbital, as between the atoms. Most metals' empty p shells aren't projected on, so their neighbours' counts and shares take in part of that weight.", "The remaining notes are on the crystal's structure and ground state.", "In our tests on oxides, the gap in r²SCAN with a U missed measured ones by 0.5 eV on average, and was about as often too wide as too narrow.", "r²SCAN+U can choose the wrong magnetic order, or give one to a crystal that really has none."], "caution": "The crystal's structure or ground state is in some doubt; see the notes after the results.", "structure": {"cell": {"a": 8.391, "c": 20.745}, "sites": [["Ni", "3a", 0, 0, 0.0023], ["Mn", "3a", 0, 0, 0.1402], ["Mn", "3a", 0, 0, 0.2856], ["Mn", "3a", 0, 0, 0.4991], ["Mn", "3a", 0, 0, 0.6413], ["Mn", "3a", 0, 0, 0.7867], ["P", "9b", 0.0049, 0.7172, 0.3941], ["P", "9b", 0.0009, 0.2912, 0.8941], ["O", "9b", 0.0172, 0.8171, 0.3309], ["O", "9b", 0.0094, 0.1949, 0.8322], ["O", "9b", -0.0105, 0.1687, 0.559], ["O", "9b", 0.0457, 0.8411, 0.0694], ["O", "9b", 0.1445, 0.4495, 0.622], ["O", "9b", 0.1325, 0.629, 0.1199], ["O", "9b", 0.1856, 0.479, 0.8896], ["O", "9b", 0.1699, 0.6808, 0.3894]], "relaxed_in": "r²SCAN+U (U = 2.4 eV on Ni and 1.7 eV on Mn)", "starting_structure": "a calculated one from the Materials Project"}, "values": {"filled_shells": {"Ni 3d": {"electrons_per_atom": 8.2, "centre_eV": -2.0, "lower_mark_eV": -5.1, "upper_mark_eV": -0.4}, "Mn 3d": {"electrons_per_atom": 4.9, "centre_eV": -3.82, "lower_mark_eV": -7.1, "upper_mark_eV": -1.0}, "P 3p": {"electrons_per_atom": 1.0, "centre_eV": -5.84, "lower_mark_eV": -7.5, "upper_mark_eV": -2.8}, "O 2p": {"electrons_per_atom": 5.0, "centre_eV": -3.71, "lower_mark_eV": -7.6, "upper_mark_eV": -1.1}}, "shares_within_0.3_eV_of_the_valence_band_top_percent": {"Mn 3d": 44, "O 2p": 44, "Ni 3d": 7, "P 3p": 1, "the rest": 4}, "shares_within_0.3_eV_of_the_conduction_band_bottom_percent": {"Mn 3d": 56, "O 2p": 31, "P 3p": 2, "the rest": 11}, "shares_of_the_highest_filled_state_percent": {"O 2p": 49, "Mn 3d": 44, "Ni 3d": 3, "the rest": 4}, "shares_of_the_lowest_empty_state_percent": {"Mn 3d": 58, "O 2p": 28, "P 3p": 3, "the rest": 11}, "other_spins_edge_below_the_valence_band_top_eV": 0.36, "other_spins_edge_above_the_conduction_band_bottom_eV": 1.01, "top_and_bottom_have_opposite_spins": false}, "ground_state": {"method": "r²SCAN+U", "program": "our DFT code", "energy_above_hull_meV_per_atom": 61, "magnetic_order": "ferrimagnetic", "kind_of_order_is_decided_in_this_method": false}, "notes_on_the_results": {"notes": ["The remaining notes are on the crystal's structure and ground state.", "The magnetic order is undecided, since the lowest states are too close to rank with confidence."]}, "run_times": {"this_property": ["Our DFT code, r²SCAN+U single point with density of states (36 atoms, 5×5×5 k-mesh, 8×8×8 k-mesh for the density of states, spin-polarised): 6.8 min on 16 vCPUs (Intel Xeon)."]}}